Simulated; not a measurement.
{"subject": "A step of wet etching: the Ge–Ge bond of Ge(GeH₃)(SiH₃)(OH)–GeH₃, attacked in water by F⁻, with 3 further water molecules", "context": "The cluster is a free molecule that stands for one site of SiGe, with no lattice to hold it. The etchant is met in ammonium fluoride and buffered HF. Clusters and etchants are crossed systematically, so this needn't be a workable etch, and one step's rate isn't a film's etch rate.", "cluster_smiles": "[OH][Ge:1]([SiH3])([GeH3])[GeH3:2]", "etchant_smiles": "[F-:3]", "numbered_atoms": "1 is the centre, 2 leaves it, and 3 or an atom like it attacks. Protons on N, O, S and halogens are free to move, so the names are of the starting forms.", "total_charge": -1, "method": {"search": "A learned potential (OrbMol-v2), with a correction for the solvent that we fitted to DFT, searched at random for the complexes, intermediates and saddles, with protons passing directly or by way of the other molecules. It kept only paths on which the named etchant breaks the named bond, though a water may bind the centre too, and which leave the cluster's other bonds whole. So an attack by another of the molecules, on another bond or on a capping group may be faster. Most of that search ran on a quicker network that we taught to copy the potential, which then refined the lowest. All structures are closed shells, so no path by way of radicals, or of the solid's own electrons and holes, was searched.", "structures_and_vibrations": "B3LYP-D4 in PySCF, in a C-PCM continuum of water with SMD's radii (but at least 2 Å for metals), then converged the lowest candidates, followed each saddle downhill to both its ends by relaxations in short steps, and gave the vibrations, by differences of its forces. Its basis is def2-SVP on H to F, and def2-TZVP on heavier atoms without the main groups' f functions, with diffuse functions on N, chalcogens and halogens. Every structure, vibration and energy here is from DFT or beyond. ", "energies": "Final energies are single points by PySCF, in the def2-TZVPD basis with density fitting, in SMD's continuum of water at 25 °C, with SMD18's radii for Br and I and at least 2 Å for each metal. Elements past Kr have def2's scalar-relativistic core potentials, and there is no other relativity, no spin–orbit coupling and no counterpoise correction. The second continuum is C-PCM, with 1.2 times the van der Waals radii (1.32 Å for H, and at least 2.4 Å for metals) and no surface tensions. The values in a vacuum are on the same structures. There most ions with two or more negative charges don't bind their last electrons, which only the basis holds in. CCSD(T) is a composite estimate of its basis limit in a vacuum, with ωB97M-V's solvation energy added: Hartree–Fock in quadruple zeta, MP2's correlation extrapolated from triple and quadruple zeta (both by PySCF), and Psi4's DLPNO-CCSD(T) less its local MP2 in triple zeta, with its normal cut-offs, but for a tight one on pairs and looser ones on triples. The bases are jun-cc-pV(n+d)Z for H, B to F and Al to Cl, cc-pwCVnZ for the d block, and aug-cc-pwCVnZ less its highest diffuse shell for the heavier p block, with core potentials from Cu on. The d block's outer cores and the heavier p block's d shells are correlated, and other cores are frozen. On 14 small reactions of ours, the local approximation was 0.014 eV (0.6% of their mean size) from canonical CCSD(T) on average, and at most 0.04 eV (3%), and bound every complex a little too weakly.", "charges_and_bond_orders": "Charges, Wiberg's bond orders (both in intrinsic atomic orbitals) and frontier levels are ωB97M-V's in SMD. Atoms are numbered by their lines in that point's own structure, and angles are in degrees.", "free_energies": "A free energy adds to each method's energy the zero-point and thermal terms of a rigid rotor and harmonic oscillator, with Grimme's free-rotor entropy for soft modes, at 1 mol/L. Each state is the lowest arrangement that was found for it, with no symmetry number or entropy of conformers, so values are for one bond. Changes of conformer and of hydrogen bonds, the moves of protons away from an intermediate's centre or within the reactants' and products' complexes, and a metal's uptake of water are all taken to be fast.", "barriers_and_rates": "The barrier is the largest rise in free energy along the path, from the separate reactants, their complex, or any intermediate that is reached before that rise's top. B3LYP-D4, with estimated thermal terms, judges which minima off the path are so reached. But where such a minimum seemed deep enough to raise the barrier, and its way in lay within about 30 kJ/mol of that top, ωB97M-V at 25 °C settles it for all methods. Every method's barrier is along the path that is lowest by ωB97M-V, which needn't be its own lowest. Rates are Eyring's, with no tunnelling or recrossing. The continuum is that of pure water at 25 °C at every temperature, which is a rough stand-in for a hot or concentrated bath, and its own entropy is counted in the energy. Bringing molecules together costs a gas's entropy here, so a barrier from the separate reactants probably grows too fast with temperature, by roughly 15 kJ/mol in 100 K, and these rates give no reliable activation energy."}, "known_errors": "These calculations missed their check against measurements, in every method. On 31 measured rates of molecules in water, ωB97M-V's barriers are 13 kJ/mol (17%) off on average, which is over a hundredfold in rate. It orders 49 of 53 clearly different pairs of molecules' rates rightly, but its differences are about as far off as the measured ones are large. Against 19 etch rates of Si, Ge and their compounds, each taken as one site's barrier, it's 27 kJ/mol (30%) off, and orders only 16 of 21 clear pairs rightly, so it doesn't predict selectivities. Its 22 activation energies are 30 kJ/mol (51%) too low on average. No molecule tested an oxidation, fluoride's attack on Si, or any bond of Si or Ge but Si–O, and nothing tested HfO₂, ZrO₂, a low-k film or any III–V compound but AlN. For bonds of Ge, ωB97M-V rightly makes SiGe slower than Si in TMAH, but with a barrier 40 kJ/mol (46%) too high. That of Ge in H₂O₂ is 57 (83%) too high, which wrongly makes it slower than Si there, though it really etches far faster. In our own tests, three new searches in place of the one, with an earlier and less thorough way of following them up, moved 102 barriers by 4 kJ/mol (6%) on average, 13 of them by over 10, and by at most 26. Converging and vibrating the structures again in a triple-zeta basis on every atom moved 21 smaller cases' barriers by 1.2 kJ/mol (1.4%) on average, and by at most 4. The forces leave out the grid's response. Adding it, on a finer grid, moved 34 structures' free energies by 0.3 kJ/mol on average (0.4% of a typical barrier), and by at most 3.", "separate_reactants": {"about": "The zero of every level is the cluster alone at 1 mol/L, and the etchant together with its waters at 1 mol/L, each in the continuum.", "cluster": {"centre": "Ge2", "centre's_charge": 0.42, "centre's_neighbours": [{"atoms": "Ge2–Ge5", "group": "GeH₃, which leaves", "length_ang": 2.449, "bond_order": 0.95, "charge": 0.26}, {"atoms": "Ge2–O1", "group": "OH", "length_ang": 1.852, "bond_order": 0.73, "charge": -0.89, "hydrogen_bonds_accepted": 0, "angle_from_the_leaving_atom": 108}, {"atoms": "Ge2–Si3", "group": "SiH₃", "length_ang": 2.396, "bond_order": 0.97, "charge": 0.44, "angle_from_the_leaving_atom": 114}, {"atoms": "Ge2–Ge4", "group": "GeH₃", "length_ang": 2.449, "bond_order": 0.95, "charge": 0.26, "angle_from_the_leaving_atom": 112}], "highest_filled_eV": -8.984, "lowest_empty_eV": 0.911}, "etchant_with_its_waters": {"molecules": "F⁻ + 3 H₂O", "highest_filled_eV": -11.043, "imaginary_modes_counted_as_real_per_cm": ["44i"]}}, "mechanism": "direct: no adduct of the new group was found to lie on the path", "lowest_path_found": [{"point": "the reactants' complex", "molecules": "Ge₃SiH₁₀O + F⁻ + 3 H₂O", "free_energy_at_25_C_kJ_per_mol": {"ωB97M-V": 27.2, "PBE0-D3(BJ)": 24.3, "r²SCAN-D4": 21.7, "LC-ωPBE-D3(BJ)": 29.1, "ωB97M-V in C-PCM": 29.1}, "energy_without_thermal_terms_by_ωB97M-V_kJ_per_mol": -44.3, "centre": "Ge2", "centre's_charge": 0.41, "centre's_neighbours": [{"atoms": "Ge2–Ge5", "group": "GeH₃, which leaves", "length_ang": 2.449, "bond_order": 0.95, "charge": 0.24}, {"atoms": "Ge2–O1", "group": "OH", "length_ang": 1.838, "bond_order": 0.75, "charge": -0.87, "hydrogen_bonds_accepted": 1, "angle_from_the_leaving_atom": 109}, {"atoms": "Ge2–Si3", "group": "SiH₃", "length_ang": 2.397, "bond_order": 0.97, "charge": 0.43, "angle_from_the_leaving_atom": 112}, {"atoms": "Ge2–Ge4", "group": "GeH₃", "length_ang": 2.45, "bond_order": 0.95, "charge": 0.27, "angle_from_the_leaving_atom": 112}]}, {"point": "saddle 1", "what": "Between the two ends of its descents, Ge2–F6 forms and Ge2–Ge5 breaks.", "unstable_mode_per_cm": "27i", "that_mode_mostly_changes": ["Ge2–Ge5"], "free_energy_at_25_C_kJ_per_mol": {"ωB97M-V": 120.5, "PBE0-D3(BJ)": 127.2, "r²SCAN-D4": 120.0, "LC-ωPBE-D3(BJ)": 146.1, "ωB97M-V in C-PCM": 111.7}, "energy_without_thermal_terms_by_ωB97M-V_kJ_per_mol": 48.9, "centre": "Ge2", "centre's_charge": 0.84, "centre's_neighbours": [{"atoms": "Ge2–Ge5", "group": "GeH₃, which leaves", "length_ang": 3.189, "bond_order": 0.24, "charge": -0.29}, {"atoms": "Ge2–O1", "group": "OH", "length_ang": 1.851, "bond_order": 0.71, "charge": -0.92, "hydrogen_bonds_accepted": 0, "angle_from_the_leaving_atom": 168}, {"atoms": "Ge2–Si3", "group": "SiH₃", "length_ang": 2.388, "bond_order": 0.94, "charge": 0.4, "angle_from_the_leaving_atom": 77}, {"atoms": "Ge2–Ge4", "group": "GeH₃", "length_ang": 2.432, "bond_order": 0.95, "charge": 0.28, "angle_from_the_leaving_atom": 83}, {"atoms": "Ge2–F6", "group": "F", "length_ang": 1.851, "bond_order": 0.52, "charge": -0.58, "hydrogen_bonds_accepted": 1, "angle_from_the_leaving_atom": 74}]}, {"point": "intermediate 1", "what": "an intermediate with the bond broken and a new group on the centre", "molecules": "Ge₂SiH₇OF + GeH₃⁻ + 3 H₂O", "free_energy_at_25_C_kJ_per_mol": {"ωB97M-V": 111.2, "PBE0-D3(BJ)": 118.8, "r²SCAN-D4": 111.3, "LC-ωPBE-D3(BJ)": 134.8, "ωB97M-V in C-PCM": 100.3}, "energy_without_thermal_terms_by_ωB97M-V_kJ_per_mol": 40.4, "centre": "Ge2", "centre's_charge": 0.91, "centre's_neighbours": [{"atoms": "Ge2–Ge5", "group": "GeH₃, which leaves", "length_ang": 3.853, "bond_order": 0.04, "charge": -0.4}, {"atoms": "Ge2–O1", "group": "OH", "length_ang": 1.814, "bond_order": 0.78, "charge": -0.86, "hydrogen_bonds_accepted": 1, "angle_from_the_leaving_atom": 101}, {"atoms": "Ge2–Si3", "group": "SiH₃", "length_ang": 2.404, "bond_order": 0.94, "charge": 0.43, "angle_from_the_leaving_atom": 67}, {"atoms": "Ge2–Ge4", "group": "GeH₃", "length_ang": 2.45, "bond_order": 0.93, "charge": 0.27, "angle_from_the_leaving_atom": 74}, {"atoms": "Ge2–F6", "group": "F", "length_ang": 1.836, "bond_order": 0.55, "charge": -0.62, "hydrogen_bonds_accepted": 0, "angle_from_the_leaving_atom": 159}]}, {"point": "saddle 2", "what": "Between the two ends of its descents, H10 moves from O1 to Ge5.", "unstable_mode_per_cm": "1394i", "that_mode_mostly_changes": ["O1–H10", "Ge5–H10"], "free_energy_at_25_C_kJ_per_mol": {"ωB97M-V": 132.2, "PBE0-D3(BJ)": 131.5, "r²SCAN-D4": 114.6, "LC-ωPBE-D3(BJ)": 146.0, "ωB97M-V in C-PCM": 123.5}, "energy_without_thermal_terms_by_ωB97M-V_kJ_per_mol": 84.7, "centre": "Ge2", "centre's_charge": 0.91, "centre's_neighbours": [{"atoms": "Ge2–Ge5", "group": "GeH₄, which leaves", "length_ang": 4.121, "bond_order": 0, "charge": -0.08}, {"atoms": "Ge2–O1", "group": "O", "length_ang": 1.773, "bond_order": 0.89, "charge": -0.89, "hydrogen_bonds_accepted": 3, "angle_from_the_leaving_atom": 44}, {"atoms": "Ge2–Si3", "group": "SiH₃", "length_ang": 2.411, "bond_order": 0.93, "charge": 0.4, "angle_from_the_leaving_atom": 70}, {"atoms": "Ge2–Ge4", "group": "GeH₃", "length_ang": 2.446, "bond_order": 0.94, "charge": 0.26, "angle_from_the_leaving_atom": 149}, {"atoms": "Ge2–F6", "group": "F", "length_ang": 1.849, "bond_order": 0.53, "charge": -0.6, "hydrogen_bonds_accepted": 1, "angle_from_the_leaving_atom": 101}], "other_changing_bonds": [{"atoms": "O1–H10", "length_ang": 1.296, "bond_order": 0.34}, {"atoms": "Ge5–H10", "length_ang": 1.8, "bond_order": 0.6}]}, {"point": "the products' complex", "molecules": "Ge₂SiH₈O₂F⁻ + GeH₄ + 2 H₂O", "free_energy_at_25_C_kJ_per_mol": {"ωB97M-V": 46.5, "PBE0-D3(BJ)": 68.1, "r²SCAN-D4": 50.1, "LC-ωPBE-D3(BJ)": 56.9, "ωB97M-V in C-PCM": 35.3}, "energy_without_thermal_terms_by_ωB97M-V_kJ_per_mol": -16.6, "centre": "Ge2", "centre's_charge": 0.93, "centre's_neighbours": [{"atoms": "Ge2–Ge5", "group": "GeH₄, which leaves", "length_ang": 4.262, "bond_order": 0, "charge": 0.39}, {"atoms": "Ge2–O1", "group": "OH", "length_ang": 1.855, "bond_order": 0.67, "charge": -0.86, "hydrogen_bonds_accepted": 1}, {"atoms": "Ge2–Si3", "group": "SiH₃", "length_ang": 2.391, "bond_order": 0.93, "charge": 0.39}, {"atoms": "Ge2–Ge4", "group": "GeH₃", "length_ang": 2.44, "bond_order": 0.93, "charge": 0.23}, {"atoms": "Ge2–F6", "group": "F", "length_ang": 2.068, "bond_order": 0.31, "charge": -0.73, "hydrogen_bonds_accepted": 0}, {"atoms": "Ge2–O7", "group": "OH", "length_ang": 1.937, "bond_order": 0.55, "charge": -0.88, "hydrogen_bonds_accepted": 1}]}], "barrier": {"at_25_C_kJ_per_mol": {"ωB97M-V": 132.2, "PBE0-D3(BJ)": 131.5, "r²SCAN-D4": 120.0, "LC-ωPBE-D3(BJ)": 146.1, "ωB97M-V in C-PCM": 123.5}, "range_over_the_methods_kJ_per_mol": 26.1, "that_range_as_percent_of_ωB97M-V's_barrier": 20, "by_ωB97M-V_it_runs": "from the separate reactants to saddle 2", "its_parts_by_ωB97M-V_kJ_per_mol": {"energy_in_a_vacuum": 5.9, "the_continuum": 78.8, "zero_point_energy": -8.5, "thermal_enthalpy": -0.6, "minus_T_times_entropy": 56.6}, "the_same_rise_by_the_structures'_B3LYP-D4_kJ_per_mol": 135.8}, "rates": [{"celsius": 25, "barrier_by_ωB97M-V_kJ_per_mol": 132.2, "log10_of_the_rate_per_second_with_1_mol_per_L_of_etchant": {"ωB97M-V": -10.4, "PBE0-D3(BJ)": -10.2, "r²SCAN-D4": -8.2, "LC-ωPBE-D3(BJ)": -12.8, "ωB97M-V in C-PCM": -8.8}, "log10_of_the_dilute_rate_constant_from_the_separate_reactants_by_ωB97M-V_L_per_mol_s": -10.4}, {"celsius": 80, "barrier_by_ωB97M-V_kJ_per_mol": 142.6, "log10_of_the_rate_per_second_with_1_mol_per_L_of_etchant": {"ωB97M-V": -8.2, "PBE0-D3(BJ)": -8.1, "r²SCAN-D4": -6.6, "LC-ωPBE-D3(BJ)": -10.4, "ωB97M-V in C-PCM": -6.9}}], "net_reaction": {"about": "That bond's reaction with the neutral reagent, between separate molecules in the continuum with no explicit water, each at 1 mol/L but for water, which is pure. Against eight measured equilibria, ωB97M-V's net reactions are 28 kJ/mol (109%) too favourable for the four in which HF replaces a borate's OH, and 6 (47%) off on average for the rest. Against the NBS tables (Wagman et al., J. Phys. Chem. Ref. Data 11, Suppl. 2, 1982), ωB97M-V in SMD hydrates a lone HF 14 kJ/mol (43%) too weakly, and a water 4 kJ/mol (16%) too strongly, which by itself makes the side with HF too high.", "smiles": "F + [OH][Ge]([SiH3])([GeH3])[GeH3] >> [GeH4] + [OH][Ge]([F])([SiH3])[GeH3]", "free_energy_at_25_C_kJ_per_mol": {"ωB97M-V": -44.2, "PBE0-D3(BJ)": -28.2, "r²SCAN-D4": -43.3, "LC-ωPBE-D3(BJ)": -37.6, "CCSD(T)": -32.7, "ωB97M-V in C-PCM": -42.3}, "energy_without_thermal_terms_by_ωB97M-V_kJ_per_mol": -34.3}, "other_saddles_or_held_points": {"about": "These are the structures' own B3LYP-D4 energies, with no thermal terms, above the reactants' complex. None is on the paths above.", "list": [{"between": ["the reactants' complex", "an adduct"], "is_a_saddle": false, "energy_kJ_per_mol": 40.6, "changing_bonds_ang": ["Ge–F 3.37"]}]}, "starts_in_the_search": 8826, "doubts": ["Some of these results are doubtful; see the notes after them."], "series": ["Ge(OH)–GeH₃, with SiH₃ or GeH₃ on the centre, in which what changes is the number of GeH₃ groups on the centre", "Ge(GeH₃)(SiH₃)(OH)–GeH₃ with each etchant"], "structures_ang": {"the separate cluster": ["O 1.794 0.904 -0.881", "Ge 0.295 0.098 -0.149", "Si 0.774 -2.224 -0.500", "Ge 0.192 0.731 2.215", "Ge -1.657 0.904 -1.389", "H 1.744 1.869 -0.801", "H 2.038 -2.598 0.186", "H -0.338 -3.040 0.052", "H 0.911 -2.511 -1.952", "H 1.467 0.281 2.959", "H 0.060 2.263 2.347", "H -1.031 0.071 2.883", "H -1.790 2.432 -1.224", "H -2.940 0.237 -0.854", "H -1.519 0.582 -2.892"], "the reactants' complex": ["O 0.104 1.415 0.604", "Ge 1.117 -0.094 0.331", "Si 2.371 -0.262 2.367", "Ge 2.569 0.280 -1.607", "Ge -0.378 -2.005 -0.006", "F -1.831 1.624 -1.095", "O -1.158 0.552 -3.355", "O -3.488 0.244 0.327", "O -1.823 0.858 2.537", "H -0.608 1.512 -0.094", "H 1.457 -0.412 3.529", "H 3.265 -1.448 2.302", "H 3.204 0.953 2.568", "H 1.815 0.082 -2.939", "H 3.138 1.714 -1.582", "H 3.748 -0.717 -1.579", "H -1.224 -2.276 1.255", "H 0.465 -3.263 -0.307", "H -1.329 -1.760 -1.193", "H -0.234 0.282 -3.244", "H -1.406 0.962 -2.479", "H -2.866 0.759 -0.266", "H -3.346 -0.684 0.088", "H -2.501 0.586 1.880", "H -1.061 1.096 1.960"], "saddle 1": ["O -2.757 -0.592 0.093", "Ge -0.979 -0.888 0.516", "Si 0.184 -1.170 -1.551", "Ge -1.081 -2.558 2.281", "Ge 2.086 -0.720 1.381", "F -0.755 0.791 1.261", "O -0.594 2.696 -0.691", "O 2.162 2.447 -1.087", "O -2.575 1.319 -2.008", "H 0.363 2.651 -0.921", "H 1.083 -0.030 -1.837", "H 0.965 -2.427 -1.436", "H -0.768 -1.308 -2.692", "H -0.650 -1.926 3.617", "H -0.114 -3.697 1.914", "H -2.512 -3.123 2.427", "H 2.826 0.565 0.766", "H 2.248 -0.262 2.901", "H 3.379 -1.659 1.349", "H -0.666 2.111 0.090", "H -1.807 1.832 -1.655", "H 2.639 3.232 -0.778", "H 2.394 1.751 -0.439", "H -2.809 0.034 -0.663", "H -2.262 0.931 -2.838"], "intermediate 1": ["O -0.536 1.688 -0.966", "Ge -1.482 0.149 -0.801", "Si -2.913 0.447 1.108", "Ge -0.166 -1.800 -1.488", "Ge 0.038 -1.312 2.425", "F -2.639 0.330 -2.215", "O 1.620 1.294 -2.591", "O 3.069 0.602 -0.365", "O 1.147 1.711 1.265", "H 0.202 1.593 -1.624", "H -2.339 1.472 2.009", "H -3.116 -0.839 1.812", "H -4.226 0.929 0.598", "H 1.195 -1.809 -0.778", "H -0.953 -3.078 -1.152", "H 0.032 -1.701 -3.013", "H -0.608 -1.546 3.873", "H -0.652 -2.594 1.767", "H 1.412 -2.066 2.763", "H 1.995 2.103 -2.971", "H 2.228 1.049 -1.849", "H 2.955 -0.357 -0.278", "H 2.428 0.988 0.286", "H 0.530 1.864 0.513", "H 0.776 0.885 1.671"], "saddle 2": ["O -0.349 -0.562 -0.223", "Ge 1.190 0.309 -0.356", "Si 0.870 2.605 -1.016", "Ge 2.916 -1.121 -1.336", "Ge -2.792 1.332 -0.064", "F 1.744 0.506 1.397", "O -1.073 -1.966 1.950", "O -0.123 0.187 3.466", "O -0.407 -2.826 -1.716", "H -1.372 0.232 -0.177", "H 2.200 3.254 -1.143", "H 0.070 3.318 0.011", "H 0.172 2.650 -2.324", "H 2.838 -2.515 -0.686", "H 2.668 -1.239 -2.850", "H 4.305 -0.506 -1.087", "H -2.952 2.143 1.274", "H -4.221 0.686 -0.185", "H -2.908 2.492 -1.119", "H -2.034 -2.054 1.862", "H -0.787 -1.481 1.127", "H 0.567 0.415 2.815", "H -0.559 -0.590 3.050", "H -0.389 -1.994 -1.173", "H 0.423 -3.273 -1.495"], "the products' complex": ["O -2.258 0.860 -1.045", "Ge -0.428 0.588 -0.905", "Si 0.665 1.824 0.827", "Ge 0.593 -0.426 -2.875", "Ge 2.741 -1.876 0.528", "F -0.307 2.372 -1.943", "O -0.723 -1.017 0.139", "O -1.679 -0.794 2.603", "O -3.285 1.253 1.513", "H -2.373 1.666 -1.574", "H 1.977 2.320 0.335", "H -0.172 2.999 1.185", "H 0.904 1.031 2.062", "H -0.275 -0.138 -4.121", "H 1.992 0.174 -3.131", "H 0.749 -1.958 -2.745", "H 2.083 -1.747 1.912", "H 4.236 -2.208 0.704", "H 2.603 -0.550 -0.237", "H -1.292 -0.917 1.687", "H -1.138 -1.720 -0.383", "H 2.060 -3.001 -0.269", "H -0.943 -0.468 3.142", "H -2.965 1.150 0.586", "H -2.765 0.582 2.006"]}, "notes_on_the_results": {"doubts": ["For saddle 1: the surface is so flat that the vibrations don't confirm it as a saddle."]}, "run_times": ["search by a learned potential (OrbMol-v2) plus a model of solvation (25 atoms): 821 s on 32 vCPUs (AMD EPYC).", "convergence of saddles, with the descents to their ends, by B3LYP-D4 in C-PCM water, in PySCF, 6 runs (25 atoms): 85 to 2,337 s each on 8 vCPUs (AMD EPYC, Intel Xeon).", "relaxation of the lowest candidates by B3LYP-D4 in C-PCM water, in PySCF, 4 runs (15 to 25 atoms): 194 to 759 s each on 8 vCPUs (AMD EPYC).", "vibrations by B3LYP-D4 in C-PCM water, in PySCF, 7 runs (12 to 25 atoms): 90 to 1,407 s each on 16 vCPUs (AMD EPYC, Intel Xeon).", "def2-TZVPD single points in PySCF, in four functionals in SMD water, and in ωB97M-V also in C-PCM and a vacuum, 11 runs (2 to 25 atoms): 11 to 1,156 s each on 4 vCPUs (AMD EPYC, Intel Xeon).", "search by a learned potential (OrbMol-v2) plus a model of solvation, 3 runs (10 to 15 atoms): 79 to 170 s each on 16 vCPUs (AMD EPYC, Intel Xeon).", "relaxation of the lowest candidates by B3LYP-D4 in C-PCM water, in PySCF, 4 runs (2 to 12 atoms): 12 to 178 s each on 4 vCPUs (AMD EPYC, Intel Xeon).", "vibrations by B3LYP-D4 in C-PCM water, in PySCF, 3 runs (2 to 10 atoms): 7 to 75 s each on 4 vCPUs (AMD EPYC, Intel Xeon).", "search by a learned potential (OrbMol-v2) plus a model of solvation, 2 runs (2 to 5 atoms): 11 to 15 s each on 4 vCPUs (AMD EPYC)."]}